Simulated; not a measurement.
{"formula": "MgZnSeS", "space_group": "R3m", "property": "pair of antisites", "of": {"defect": "Mg and Zn on each other's sites", "charge": 0}, "method": {"name": "r²SCAN supercell, relaxed in a fixed cell", "program": "dft", "known_error": "It wasn't checked against measurement; in our tests larger cells changed it by up to 0.52 eV, and may change it by more where the two atoms aren't neighbours or leave their sites."}, "notes": ["Two nearby atoms of unlike elements, from among Mg and Zn, were exchanged in a supercell of 64 atoms that repeats every 11.3 Å, and all atoms were relaxed in the fixed cell.", "Only the neutral defect was calculated, though in a crystal with a gap a charged one may cost less.", "The remaining notes are on the crystal's structure and ground state.", "The gap in r²SCAN is typically 20 to 30% too narrow, by our tests."], "structure": {"cell": {"a": 4.011, "c": 19.619}, "sites": [["Mg", "3a", 0, 0, 0], ["Zn", "3a", 0, 0, 0.4923], ["Se", "3a", 0, 0, 0.8683], ["S", "3a", 0, 0, 0.3731]], "relaxed_in": "r²SCAN", "starting_structure": "a calculated one from the Alexandria database"}, "values": {"energy_to_exchange_two_nearby_atoms_eV": 0.15}, "ground_state": {"method": "r²SCAN", "program": "dft", "energy_above_hull_meV_per_atom": 26, "magnetic_order": "none"}, "notes_on_the_results": {"notes": ["The cheapest pair is Mg–Zn (4.13 Å), whose exchange takes 0.15 eV.", "The mean distance to the atoms that were nearest to each site goes from 2.48 to 2.39 Å with Zn on Mg's site (1 Se and 3 S) and from 2.43 to 2.52 Å with Mg on Zn's site (3 Se and 1 S).", "The crystal's gap in r²SCAN is 2.53 eV, and the swap leaves no level deep in it, and no free electrons or holes.", "A learned potential (PET-OMat) gave DFT its first guesses, and found no other low minimum by pushing the atoms around this pair, leaving aside any in which it goes back. Also relaxed: Mg–Zn (3.88 Å), at the same energy."]}, "run_times": {"this_property": ["The learned potential PET-OMat, relaxations of a supercell with an antisite pair (64 atoms, 2 defect positions): 25 s on 16 vCPUs (AMD EPYC).", "r²SCAN relaxation in a fixed cell, 3 runs (64 atoms, 4 k-points, 4 steps): 18 to 21 s each on 16 vCPUs (AMD EPYC), summing to 59 s.", "r²SCAN single point, 6 runs (64 atoms): from 23 s (4 k-points, spin-polarised) to 53 s (3×3×3 k-mesh) on 16 vCPUs (AMD EPYC), summing to 3.3 min.", "r²SCAN single point, 2 runs (4 atoms): 5 s (64 k-points) and 8 s (432 k-points) on 4 vCPUs (AMD EPYC).", "Together these used 77 vCPU-minutes.", "Its runs, timed or not, include those on the perfect crystal."]}}